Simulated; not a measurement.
{"fragment": "HI", "formula": "HI", "covered_by": "PF3*, 3 in the cell, or 2.9 a nm²", "face": "Ir(111)", "about": "Part of a network of reactions for the thermal atomic layer deposition of Ir on itself. The slab was cut from the crystal at rev-vdW-DF2's lattice (a = 3.859 Å), and is 11.1 Å thick, with its lowest 67% of atoms held. In rev-vdW-DF2's tests of this slab with Cl, CO and an adatom, a finer k-mesh than the energies' moved an energy of adsorption by up to 0.02 eV (1.0%), a wider cell (where the site was the same) by 0.05 eV (2.3%), and more held layers by 0.06 eV (2.9%), where the percentages are of those energies' mean size.", "method": "Plane-wave PAW DFT in our DFT code. rev-vdW-DF2 made the structures and vibrations, from starts that learned potentials proposed, and r²SCAN+rVV10, optB88-vdW and RPBE are single points on those structures. optB88-vdW is close kin to rev-vdW-DF2, so their agreement shows little. RPBE has no dispersion, so it binds large fragments too weakly, to the slab and to each other. A star marks what is adsorbed. Energies are electronic, with no zero-point energy unless they say so. PET-MAD ran with D3 dispersion. The slab is Ir96, with its lowest 64 atoms held, in a cell of 1.03 nm² by 27.5 Å, with a dipole correction. Its k-mesh is 2×2 shifted for structures and 3×3 shifted for energies, which are extrapolated from a Gaussian smearing of 0.2 eV. Each energy had a search for lower electronic states. rev-vdW-DF2's also tested for a magnet, and the other methods have spin only where it found one. In a bond or a structure the slab's atoms are marked (s) and the layer's (l), and z is from the slab's highest atom under the layer alone. Atoms count as bonded within 1.22 times the sum of their covalent radii plus 0.1 Å, and hollows of different stacking aren't told apart. Wavenumbers are with the slab held still, so by the reduced mass the stretch of a bond to one of its atoms is too low, by up to about half where that atom is much the lighter. The layer is held still too, so the stretch of a heavy atom's bond to one of its light atoms can be several times too low. The layer's copies are spectators, and whatever the equation names is added to them. Every structure has that same count, which stay whole on the slab but are arranged anew, and its energy is taken against the layer alone, as its own search arranged it, which needn't be the lowest way. What is added can squeeze the spectators into the rest of a small cell, which can cost more than on a wide face at this coverage. Only a metal atom that is added, bare or in a complex, may bond to spectators, and not if one of its ligands is their like. Any other bond to one counts as another species, and so as another step. Whether such a layer would form, or last at a process's temperature, isn't tested here.", "the_layer_alone_in_rev-vdW-DF2": {"copies_by_their_bonds": {"P to 1 Ir": 3}}, "known_errors": ["Against 9 binding energies of H, O and small molecules on Ru, Rh and Ir, derived from measurements, the mean absolute error was 0.33 eV (29% of the mean size) in rev-vdW-DF2, 0.49 (43%) in r²SCAN+rVV10, 0.33 (29%) in optB88-vdW and 0.29 (25%) in RPBE. In rev-vdW-DF2, all of them were too strong. RPBE's error is mostly that of NH₃ and two alkanes, which it binds too weakly or not at all. In rev-vdW-DF2, 7 differences between them of over 0.2 eV (0.61 on average) were 25% off, and 100% had the right sign. So rev-vdW-DF2 missed our pass mark (0.2 eV and 25%, with differences under 50% off and 85% right in sign). Trends between faces are barely tested. No measured case had a halogen, a precursor or a large ligand, or was on Mo or a compound.", "That check is of clean faces. Among spectators only two values were checked, water's binding among O on Ru and CO's barrier to burning among O on Rh (with 0.44 of a layer, against the measured 0.5), and the mean absolute error was 0.18 eV (20% of the mean size) in rev-vdW-DF2, 0.33 (37%) in r²SCAN+rVV10, 0.18 (21%) in optB88-vdW and 0.27 (30%) in RPBE. These are too few for a pass.", "A lower arrangement may exist. A fragment that is no step's reactant has seldom had such a start.", "Of 161 random states and tops on covered faces, a search twice as long from another seed found one lower by over 0.1 eV for 29 (18%), by 1.12 eV at most, and only a higher one for 25. It found one for 1 of the 2 that had none.", "In 14 random cases with no spin in the narrower cells, VASP's r²SCAN+rVV10 gave the saddles' heights over their two ends within 0.008 eV of this program's on average (1.0% of their mean size), and 0.04 eV at worst."], "search": "The learned potential PET-MAD relaxed 56 starts, and then 32 changes to the lowest. One more had DFT's state on the clean face, held while the spectators settled. Some were set aside, as it broke up (31 starts). Another learned potential relaxed the lowest again. DFT relaxed 4 of the proposed structures.", "reaction": "HI(g) → HI*", "its_energy_eV": {"covered": {"rev-vdW-DF2": -0.78, "r²SCAN+rVV10": -0.88, "optB88-vdW": -0.82, "RPBE": -0.12, "range": "0.76 eV, 117% of their mean size (0.10 eV without RPBE)", "signs": "agree"}}, "in_rev-vdW-DF2": {"bonded": "I to 1 Ir", "bonds_to_the_slab_Å": {"I1–Ir(s)": [2.68]}, "own_bonds_Å": {"I1–H2": 1.66}, "bader_charge_e": 0.28, "bader_charges_e": {"I1": 0.32, "H2": -0.04}, "work_function_eV": {"the_layer_alone": 5.55, "with_it": 5.02}, "wavenumbers_cm-1": "25 31 83 100 442 2028", "to_the_nearest_spectators_Å": ["H2–F(l) 2.97", "I1–F(l) 3.95", "I1–F(l) 4.17"], "structure_Å": "I1 0.00 0.00 2.54; H2 1.41 -0.73 3.00; Ir(s) 0.18 -0.05 -0.14; F(l) 2.22 -3.59 2.93; F(l) -3.93 -0.10 2.94; F(l) 2.28 3.48 2.93"}, "notes": ["So that value says nothing of the layer's effect, and isn't given."], "run_times": ["a search for a fragment's layers with the learned potential PET-MAD (128 atoms): 2,328 s on 16 vCPUs (AMD EPYC).", "anneals by molecular dynamics, and relaxations with a learned potential, and not DFT (108 atoms): 124 s on one shared H100.", "relaxations with a learned potential, and not DFT, 2 runs (108 to 110 atoms): 2 s each on one shared H100.", "rev-vdW-DF2 relaxation of a slab in our DFT code, 9 runs (108 to 110 atoms): 72 to 521 s each on 16 vCPUs (AMD EPYC, Intel Xeon).", "rev-vdW-DF2 single point on a slab in our DFT code, with a search for lower electronic states, 3 runs (108 to 110 atoms): 36 to 2,433 s each on 16 vCPUs (AMD EPYC, Intel Xeon).", "a search for a fragment's poses with the learned potential PET-MAD (98 atoms): 182 s on 16 vCPUs (AMD EPYC).", "a search for a fragment's poses among spectators with the learned potential PET-MAD (110 atoms): 707 s on 16 vCPUs (Intel Xeon).", "a search for spectators' places around a held fragment with the learned potential PET-MAD (110 atoms): 167 s on 16 vCPUs (AMD EPYC).", "r²SCAN+rVV10 single point on a slab in our DFT code, with a search for lower electronic states, 2 runs (108 to 110 atoms): 253 to 619 s each on 16 vCPUs (AMD EPYC, Intel Xeon).", "optB88-vdW single point on a slab in our DFT code, with a search for lower electronic states, 2 runs (108 to 110 atoms): 64 to 139 s each on 16 vCPUs (AMD EPYC, Intel Xeon).", "RPBE single point on a slab in our DFT code, with a search for lower electronic states, 2 runs (108 to 110 atoms): 71 to 98 s each on 16 vCPUs (AMD EPYC).", "rev-vdW-DF2 force constants of an adsorbate by finite differences in our DFT code (110 atoms): 260 s on 16 vCPUs (AMD EPYC)."]}